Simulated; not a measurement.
{"formula": "CsInSnBr6", "space_group": "P312", "property": "spin–orbit splittings at the band edges", "method": {"name": "r²SCAN with spin–orbit coupling", "program": "dft", "known_error": "In our tests on 11 semiconductors with no atom heavier than tellurium, r²SCAN's split-off energies were typically 5% under the measured ones (in Carrier and Wei, arXiv:cond-mat/0403409), while its gaps are usually too narrow, and its spin splittings have had only one test against measurement (Sakano et al., arXiv:1205.3005)."}, "notes": ["The bands, and so the gap, were made self-consistent with spin–orbit coupling, with no atom moved.", "Coordinates of k are in the reciprocal axes of the conventional cell.", "The remaining notes are on the crystal's structure and ground state.", "The gap of a halide in r²SCAN+rVV10 is typically 25 to 35% too narrow, by our tests."], "structure": {"cell": {"a": 7.374, "c": 7.767}, "sites": [["Cs", "1a", 0, 0, 0], ["In", "1d", "1/3", "2/3", 0.5], ["Sn", "1f", "2/3", "1/3", 0.5], ["Br", "6l", 0.0291, 0.3828, 0.2949]], "relaxed_in": "r²SCAN+rVV10", "starting_structure": "a calculated one from the Alexandria database"}, "values": {"r²SCAN_gap_without_the_coupling_eV": 2.39, "r²SCAN_gap_with_the_coupling_eV": 2.35, "valence_top_at": "near k = (0.67, −0.33, 0.33)", "conduction_bottom_at": "Γ", "valence_spin_splitting_meV": 64, "conduction_spin_splitting_meV": 0, "conduction_spin_splitting_coefficient_α_eV_Å": "under 0.05"}, "ground_state": {"method": "r²SCAN+rVV10", "program": "dft", "energy_above_hull_meV_per_atom": 70, "magnetic_order": "none"}, "notes_on_the_results": {"notes": ["Without the coupling, neither edge is a threefold level that lies clear of the other bands, so no split-off energy is given.", "Spins at the valence edge: the band's two branches lie 64 meV apart, with their spins along [0 0 1]. The edge is a valley away from the k-points at which time reversal makes them meet, so it has no linear coefficient. Of such points the band comes nearest to the edge at L, 48 meV lower, near which its branches part by 2αk, with α of 0.20 eV Å roughly along [0 1 0], 0.12 along [2 1 0], and next to nothing at right angles to both.", "Spins at the conduction edge: the band's two branches lie within 1 meV of each other. Near Γ they have no splitting that is linear in k, or one with a coefficient under 0.05 eV Å. The fit gives about 0.024, which is too small to be resolved here."]}, "run_times": {"this_property": ["r²SCAN single point, 2 runs (9 atoms): 7 s (3×3×3 k-mesh) and 14 s (5×5×5 k-mesh) on 4 vCPUs (Intel Xeon).", "r²SCAN single point with band energies, 3 runs (9 atoms, 3×3×3 k-mesh): from 12 s (bands at 12 k-points) to 33 s (bands at 39 k-points) on 4 vCPUs (Intel Xeon), summing to 75 s.", "r²SCAN+SOC single point with band energies (9 atoms, 3×3×3 k-mesh, with a search for the band edges over many further k-points): 55 s on 16 vCPUs (Intel Xeon).", "Together these used 21 vCPU-minutes."]}}